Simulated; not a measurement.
{"material": "ScNi on AlN(10-10)", "family": "contacts to nitride semiconductors", "design": {"semiconductor": "AlN", "face": "(10-10)", "contact": "ScNi"}, "name": "ScNi on AlN(10-10)", "semiconductor": "AlN", "semiconductor_face": "(10-10)", "contact": "ScNi", "contact_structure": "relaxed from COD 1523178", "contact_space_group": "Pm-3m", "spin": "none, so any magnetic order is left out", "terminating_element": null, "segregated_element": null, "method": "Periodic cells of alternating semiconductor and contact, each with two interfaces and its own orientation of the contact, which takes the strain. The learned potential PET-MAD chose each cell's endings and arrangement. Our DFT code then relaxed all but the semiconductor's middle in r²SCAN (PAW, 480 eV). A barrier joins r²SCAN's Fermi level to the bulk's HSE06 band edges through the electrostatic potential in that middle, with spin–orbit coupling in the valence edge. It and the interface energy are means of the cell's two interfaces. The interface energy is against the bulk semiconductor and the strained contact, whose strain energy is the learned potential's, at the chemical potentials given, which are in the middle of any range that is left free, and against the pure element for any added atoms. That with no reservoir has each cell at the potentials that favour it least, of those that the two crystals allow. A relaxation has settled once its forces are under 0.12 eV/Å and the next step promises under 0.03 eV, or once they are under 0.35 eV/Å and two steps have gained under 0.03 eV.", "check_against_measurements": {"summary": "This method failed its comparison with measurements on such contacts. Against published electron barriers of 13 contacts on GaN and AlN, it was 1.16 eV off (root mean square), though studies of n-type and p-type layers differ by more than that among themselves. Within one study, the difference between two contacts was 1.00 eV off, which is worse than the 0.42 eV of predicting none. AlGaN₂, BN, most compounds and interface energies are unchecked. That comparison came before the search was made to favour stoichiometric faces, and a rerun of most of its cases was still worse than predicting none. The calculated gaps of GaN and AlN are 3.15 and 5.61 eV, against a measured 3.43 (Liu et al., MRS Proceedings) and 6.02 (Physical Review B 82, 075208, 2010). So these values are this method's, and aren't known to be a real contact's.", "properties": {}}, "notes": ["every interface is clean and at 0 K; the search lets the outer 3 to 4 Å of each crystal mix, which for a reactive metal can take up most or all of the contact, as that may be only 11 Å thick", "the search is short and can miss the lowest arrangement, and the barriers have no image lowering or band bending", "the k-mesh is shifted to leave out the zone's centre, so states at a band's very edge aren't sampled; a negative barrier means that the Fermi level lies in the band, and its size is rough", "VASP supplied the band edges' small steps from the k-mesh to the true extrema, and the spin–orbit shift", "in choosing the cells, any more or less N than a stoichiometric face has was priced at whichever end of the semiconductor's range of chemical potentials favours it least"], "caution": "Some of these results are doubtful; see the notes after them.", "electron_barrier_eV": 2.24, "hole_barrier_eV": 3.37, "hse06_band_gap_eV": 5.61, "interface_energy_J_per_m2": 1.06, "interface_energy_with_no_reservoir_J_per_m2": 1.52, "values_are": "means over the cells", "cells_without_a_result": 0, "barrier_standard_error_eV": 0.27, "barrier_standard_error_is": "from the 0.27 eV by which such a contact's cells usually scatter", "chemical_potentials_against_the_elements_eV": {"Al": -1.63, "N": -1.63, "Sc": -0.49, "Ni": -0.49}, "cells": [{"contact_face": "(100)", "contact_strains_percent": [5.4, -1.3], "area_angstrom2": 61.8, "formula": "Al71N72Ni24Sc28", "electron_barrier_eV": 2.24, "hole_barrier_eV": 3.37, "interface_energy_J_per_m2": 1.06, "rough_electron_barriers_at_the_semiconductors_upper_and_lower_faces_from_the_field_in_its_middle_eV": [2.14, 2.34], "k_mesh": [4, 4, 1], "largest_force_eV_per_angstrom": 0.093, "relaxation_settled": true, "thickest_mixed_layer_angstrom": 2.3, "contact_atoms": 52, "contact_atoms_over_3.6_angstrom_from_the_semiconductors": 30, "structure_from_the_learned_potential": {"lattice_angstrom": [[6.212, 0.0, 0.0], [0.0, 9.947, 0.0], [-2.341, 3.749, 38.296]], "species": ["Sc", "Sc", "Sc", "Sc", "Sc", "Sc", "Ni", "Ni", "Ni", "Ni", "Ni", "Al", "Ni", "Sc", "Sc", "Sc", "Sc", "Sc", "Al", "N", "Al", "N", "Al", "N", "N", "N", "N", "N", "Al", "N", "Al", "Al", "Al", "Al", "Al", "N", "Al", "Al", "N", "N", "N", "N", "N", "N", "N", "Al", "Al", "Al", "Al", "Al", "N", "Al", "N", "Al", "N", "Al", "N", "Al", "N", "Al", "N", "Al", "N", "Al", "N", "Al", "N", "Al", "N", "Al", "N", "Al", "N", "Al", "N", "Al", "N", "Al", "N", "Al", "N", "Al", "N", "Al", "N", "Al", "N", "Al", "N", "Al", "N", "Al", "N", "Al", "N", "Al", "N", "Al", "N", "Al", "N", "Al", "N", "Al", "N", "Al", "N", "Al", "N", "Al", "N", "Al", "N", "Al", "N", "Al", "N", "Al", "N", "Al", "N", "Al", "N", "Al", "N", "Al", "N", "Al", "N", "Al", "Al", "Al", "Al", "N", "N", "N", "N", "N", "N", "N", "Al", "Al", "N", "Al", "Al", "Al", "Al", "Al", "Al", "N", "N", "N", "N", "N", "N", "N", "Al", "Al", "Al", "N", "Sc", "Sc", "Sc", "Sc", "Sc", "Ni", "Ni", "Ni", "Ni", "Ni", "Ni", "Sc", "Sc", "Sc", "Sc", "Sc", "Sc", "Ni", "Ni", "Ni", "Ni", "Ni", "Ni", "Sc", "Sc", "Sc", "Sc", "Sc", "Sc", "Ni", "Ni", "Ni", "Ni", "Ni", "Ni"], "cartesian_positions_angstrom": [[1.649, 4.654, -16.56], [4.781, 5.016, -16.188], [1.28, 7.869, -16.153], [4.676, 1.646, -16.016], [4.371, 8.382, -15.932], [1.616, 1.236, -15.884], [0.201, 3.225, -14.912], [2.986, 6.343, -14.661], [2.948, 3.674, -14.634], [6.059, 0.255, -13.997], [3.425, 0.338, -13.886], [0.916, 5.417, -13.955], [4.852, 5.151, -13.675], [1.918, 8.331, -13.163], [4.987, 7.781, -13.022], [4.765, 2.589, -12.963], [1.642, 2.142, -12.924], [3.101, 5.089, -11.613], [6.202, 9.98, -11.32], [3.118, 2.939, -11.313], [6.134, 4.926, -11.312], [3.126, 8.013, -11.315], [3.194, 9.994, -11.288], [6.202, 8.058, -11.284], [6.206, 2.979, -11.249], [1.576, 0.597, -10.404], [1.46, 5.552, -10.373], [4.697, 0.579, -10.31], [1.526, 7.434, -10.331], [4.67, 5.571, -10.309], [4.66, 7.45, -10.256], [1.565, 2.514, -10.242], [4.651, 2.472, -10.226], [1.559, 9.948, -8.547], [1.538, 4.996, -8.545], [1.553, 8.051, -8.564], [4.651, 4.987, -8.512], [4.67, 9.946, -8.499], [4.657, 8.058, -8.514], [1.556, 3.091, -8.501], [4.655, 3.087, -8.493], [3.104, 0.597, -7.645], [0.016, 0.598, -7.642], [3.09, 5.574, -7.64], [6.208, 5.57, -7.626], [3.096, 7.467, -7.616], [0.006, 7.462, -7.614], [0.003, 2.496, -7.596], [3.104, 2.495, -7.592], [3.104, 0.013, -5.823], [3.104, 8.063, -5.842], [3.103, 4.991, -5.823], [3.106, 3.091, -5.829], [6.216, 0.013, -5.822], [6.214, 8.063, -5.842], [6.213, 4.988, -5.82], [6.212, 3.088, -5.831], [1.553, 7.475, -4.931], [1.553, 5.576, -4.931], [1.553, 2.501, -4.931], [1.553, 0.602, -4.931], [4.659, 7.475, -4.931], [4.659, 5.576, -4.931], [4.659, 2.501, -4.931], [4.659, 0.602, -4.931], [4.659, 0.014, -3.138], [4.659, 8.062, -3.138], [4.659, 4.988, -3.138], [4.659, 3.089, -3.138], [1.553, 0.014, -3.138], [1.553, 8.062, -3.138], [1.553, 4.988, -3.138], [1.553, 3.089, -3.138], [3.106, 7.475, -2.242], [3.106, 5.576, -2.242], [3.106, 2.501, -2.242], [3.106, 0.602, -2.242], [6.212, 7.475, -2.242], [6.212, 5.576, -2.242], [6.212, 2.501, -2.242], [6.212, 0.602, -2.242], [6.212, 0.014, -0.448], [6.212, 8.062, -0.448], [6.212, 4.988, -0.448], [6.212, 3.089, -0.448], [3.106, 0.014, -0.448], [3.106, 8.062, -0.448], [3.106, 4.988, -0.448], [3.106, 3.089, -0.448], [4.659, 7.475, 0.448], [4.659, 5.576, 0.448], [4.659, 2.501, 0.448], [4.659, 0.602, 0.448], [1.553, 7.475, 0.448], [1.553, 5.576, 0.448], [1.553, 2.501, 0.448], [1.553, 0.602, 0.448], [1.553, 0.014, 2.242], [1.553, 8.062, 2.242], [1.553, 4.988, 2.242], [1.553, 3.089, 2.242], [4.659, 0.014, 2.242], [4.659, 8.062, 2.242], [4.659, 4.988, 2.242], [4.659, 3.089, 2.242], [6.212, 7.475, 3.138], [6.212, 5.576, 3.138], [6.212, 2.501, 3.138], [6.212, 0.602, 3.138], [3.106, 7.475, 3.138], [3.106, 5.576, 3.138], [3.106, 2.501, 3.138], [3.106, 0.602, 3.138], [3.106, 0.014, 4.931], [3.106, 8.062, 4.931], [3.106, 4.988, 4.931], [3.106, 3.089, 4.931], [6.212, 0.014, 4.931], [6.212, 8.062, 4.931], [6.212, 4.988, 4.931], [6.212, 3.089, 4.931], [1.549, 7.477, 5.822], [1.55, 5.578, 5.839], [1.553, 2.501, 5.821], [1.553, 0.601, 5.838], [4.662, 7.474, 5.819], [4.661, 5.577, 5.839], [4.661, 2.505, 5.825], [4.658, 0.605, 5.832], [4.66, 9.956, 7.595], [1.547, 4.977, 7.604], [1.554, 9.958, 7.607], [4.667, 4.98, 7.609], [1.554, 3.083, 7.63], [4.666, 8.059, 7.636], [1.54, 8.062, 7.643], [4.671, 3.088, 7.644], [3.105, 5.572, 8.502], [3.115, 0.598, 8.515], [6.205, 0.607, 8.51], [3.102, 7.464, 8.488], [3.112, 2.497, 8.519], [6.212, 5.57, 8.551], [6.206, 7.471, 8.543], [0.011, 2.51, 8.546], [3.083, 4.949, 10.234], [3.128, 9.938, 10.26], [6.195, 9.997, 10.256], [0.032, 4.938, 10.305], [3.103, 8.042, 10.289], [3.076, 3.076, 10.321], [0.078, 3.054, 10.385], [6.184, 8.072, 10.407], [1.559, 0.484, 11.256], [1.559, 5.577, 11.272], [4.642, 5.48, 11.29], [4.583, 7.454, 11.279], [1.592, 7.51, 11.285], [1.598, 2.428, 11.324], [4.648, 0.496, 11.383], [4.643, 2.656, 11.637], [6.101, 9.491, 12.892], [3.006, 5.385, 12.967], [2.945, 0.19, 13.03], [6.14, 5.768, 13.104], [2.389, 2.718, 13.635], [1.7, 7.74, 13.843], [4.265, 7.635, 13.821], [4.294, 3.672, 14.399], [0.529, 3.691, 14.526], [1.182, 0.315, 14.892], [5.399, 1.765, 15.761], [5.991, 8.306, 15.74], [2.148, 5.41, 15.932], [2.878, 8.599, 16.025], [5.252, 5.301, 16.086], [2.349, 2.214, 16.1], [0.89, 0.339, 17.452], [0.803, 6.749, 17.688], [0.633, 3.683, 17.472], [3.819, 0.474, 17.588], [3.735, 6.698, 17.748], [3.9, 3.668, 17.577], [5.352, 8.592, 18.759], [5.381, 5.25, 19.241], [5.434, 1.957, 18.966], [2.24, 8.564, 19.043], [2.254, 5.079, 19.153], [2.307, 1.947, 19.198], [0.719, 0.4, 20.599], [0.899, 6.865, 20.527], [0.576, 3.416, 20.691], [3.905, 0.243, 20.386], [3.741, 6.883, 20.562], [3.878, 3.55, 20.728]]}, "structure_relaxed_in_r2scan": {"lattice_angstrom": [[6.212, 0.0, 0.0], [0.0, 9.947, 0.0], [-2.379, 3.792, 38.348]], "species": ["Sc", "Sc", "Sc", "Sc", "Sc", "Sc", "Ni", "Ni", "Ni", "Ni", "Ni", "Al", "Ni", "Sc", "Sc", "Sc", "Sc", "Sc", "Al", "N", "Al", "N", "Al", "N", "N", "N", "N", "N", "Al", "N", "Al", "Al", "Al", "Al", "Al", "N", "Al", "Al", "N", "N", "N", "N", "N", "N", "N", "Al", "Al", "Al", "Al", "Al", "N", "Al", "N", "Al", "N", "Al", "N", "Al", "N", "Al", "N", "Al", "N", "Al", "N", "Al", "N", "Al", "N", "Al", "N", "Al", "N", "Al", "N", "Al", "N", "Al", "N", "Al", "N", "Al", "N", "Al", "N", "Al", "N", "Al", "N", "Al", "N", "Al", "N", "Al", "N", "Al", "N", "Al", "N", "Al", "N", "Al", "N", "Al", "N", "Al", "N", "Al", "N", "Al", "N", "Al", "N", "Al", "N", "Al", "N", "Al", "N", "Al", "N", "Al", "N", "Al", "N", "Al", "N", "Al", "N", "Al", "Al", "Al", "Al", "N", "N", "N", "N", "N", "N", "N", "Al", "Al", "N", "Al", "Al", "Al", "Al", "Al", "Al", "N", "N", "N", "N", "N", "N", "N", "Al", "Al", "Al", "N", "Sc", "Sc", "Sc", "Sc", "Sc", "Ni", "Ni", "Ni", "Ni", "Ni", "Ni", "Sc", "Sc", "Sc", "Sc", "Sc", "Sc", "Ni", "Ni", "Ni", "Ni", "Ni", "Ni", "Sc", "Sc", "Sc", "Sc", "Sc", "Sc", "Ni", "Ni", "Ni", "Ni", "Ni", "Ni"], "cartesian_positions_angstrom": [[1.66, 4.654, -16.555], [4.778, 4.956, -16.151], [1.245, 7.846, -16.131], [4.714, 1.584, -15.991], [4.314, 8.302, -15.93], [1.655, 1.262, -15.881], [0.262, 3.2, -14.925], [2.987, 6.311, -14.708], [2.927, 3.622, -14.652], [6.145, 0.267, -13.984], [3.446, 0.339, -13.86], [0.914, 5.441, -13.965], [4.867, 5.196, -13.621], [2.038, 8.293, -13.183], [5.105, 7.812, -13.049], [4.796, 2.658, -12.982], [1.655, 2.125, -12.888], [3.112, 5.122, -11.646], [6.219, 9.998, -11.317], [3.124, 2.981, -11.299], [6.13, 4.952, -11.326], [3.115, 8.014, -11.291], [3.196, 10.008, -11.291], [6.191, 8.085, -11.24], [6.216, 3.006, -11.233], [1.586, 0.631, -10.383], [1.457, 5.559, -10.365], [4.699, 0.596, -10.302], [1.516, 7.437, -10.341], [4.667, 5.585, -10.295], [4.652, 7.457, -10.268], [1.574, 2.546, -10.243], [4.653, 2.488, -10.244], [1.56, 9.959, -8.566], [1.537, 5.006, -8.562], [1.552, 8.059, -8.553], [4.648, 4.995, -8.53], [4.671, 9.955, -8.519], [4.654, 8.066, -8.505], [1.558, 3.105, -8.487], [4.657, 3.094, -8.489], [3.106, 0.602, -7.638], [0.017, 0.603, -7.634], [3.089, 5.58, -7.634], [6.206, 5.576, -7.62], [3.095, 7.473, -7.625], [0.003, 7.469, -7.624], [0.003, 2.502, -7.606], [3.106, 2.501, -7.601], [3.104, 0.014, -5.835], [3.103, 8.063, -5.833], [3.102, 4.992, -5.836], [3.106, 3.091, -5.821], [6.216, 0.014, -5.834], [6.214, 8.064, -5.834], [6.212, 4.99, -5.832], [6.212, 3.088, -5.823], [1.553, 7.475, -4.931], [1.553, 5.576, -4.931], [1.553, 2.501, -4.931], [1.553, 0.602, -4.931], [4.659, 7.475, -4.931], [4.659, 5.576, -4.931], [4.659, 2.501, -4.931], [4.659, 0.602, -4.931], [4.659, 0.014, -3.138], [4.659, 8.062, -3.138], [4.659, 4.988, -3.138], [4.659, 3.089, -3.138], [1.553, 0.014, -3.138], [1.553, 8.062, -3.138], [1.553, 4.988, -3.138], [1.553, 3.089, -3.138], [3.106, 7.475, -2.242], [3.106, 5.576, -2.242], [3.106, 2.501, -2.242], [3.106, 0.602, -2.242], [6.212, 7.475, -2.242], [6.212, 5.576, -2.242], [6.212, 2.501, -2.242], [6.212, 0.602, -2.242], [6.212, 0.014, -0.448], [6.212, 8.062, -0.448], [6.212, 4.988, -0.448], [6.212, 3.089, -0.448], [3.106, 0.014, -0.448], [3.106, 8.062, -0.448], [3.106, 4.988, -0.448], [3.106, 3.089, -0.448], [4.659, 7.475, 0.448], [4.659, 5.576, 0.448], [4.659, 2.501, 0.448], [4.659, 0.602, 0.448], [1.553, 7.475, 0.448], [1.553, 5.576, 0.448], [1.553, 2.501, 0.448], [1.553, 0.602, 0.448], [1.553, 0.014, 2.242], [1.553, 8.062, 2.242], [1.553, 4.988, 2.242], [1.553, 3.089, 2.242], [4.659, 0.014, 2.242], [4.659, 8.062, 2.242], [4.659, 4.988, 2.242], [4.659, 3.089, 2.242], [6.212, 7.475, 3.138], [6.212, 5.576, 3.138], [6.212, 2.501, 3.138], [6.212, 0.602, 3.138], [3.106, 7.475, 3.138], [3.106, 5.576, 3.138], [3.106, 2.501, 3.138], [3.106, 0.602, 3.138], [3.106, 0.014, 4.931], [3.106, 8.062, 4.931], [3.106, 4.988, 4.931], [3.106, 3.089, 4.931], [6.212, 0.014, 4.931], [6.212, 8.062, 4.931], [6.212, 4.988, 4.931], [6.212, 3.089, 4.931], [1.55, 7.476, 5.833], [1.552, 5.578, 5.832], [1.552, 2.5, 5.83], [1.554, 0.6, 5.831], [4.662, 7.472, 5.83], [4.661, 5.575, 5.834], [4.662, 2.505, 5.834], [4.659, 0.604, 5.824], [4.663, 9.958, 7.602], [1.554, 4.98, 7.616], [1.557, 9.961, 7.617], [4.668, 4.985, 7.624], [1.558, 3.085, 7.621], [4.669, 8.059, 7.63], [1.547, 8.063, 7.637], [4.674, 3.092, 7.634], [3.108, 5.575, 8.504], [3.12, 0.6, 8.505], [6.208, 0.616, 8.496], [3.109, 7.465, 8.514], [3.118, 2.5, 8.527], [6.219, 5.575, 8.54], [6.212, 7.477, 8.56], [0.012, 2.515, 8.557], [3.083, 4.957, 10.266], [3.144, 9.94, 10.269], [6.192, 10.018, 10.258], [0.044, 4.943, 10.31], [3.122, 8.046, 10.296], [3.087, 3.086, 10.294], [0.082, 3.064, 10.368], [6.194, 8.098, 10.377], [1.564, 0.5, 11.222], [1.568, 5.599, 11.263], [4.662, 5.476, 11.266], [4.622, 7.464, 11.287], [1.59, 7.535, 11.294], [1.614, 2.43, 11.295], [4.653, 0.532, 11.359], [4.631, 2.681, 11.646], [6.107, 9.476, 12.876], [3.134, 5.543, 13.028], [2.899, 0.234, 13.024], [6.257, 5.753, 13.086], [2.249, 2.816, 13.579], [1.622, 7.764, 13.85], [4.493, 7.663, 13.846], [4.164, 3.666, 14.443], [0.421, 3.692, 14.597], [1.193, 0.268, 14.923], [5.346, 1.738, 15.758], [6.144, 8.296, 15.867], [2.072, 5.433, 15.964], [3.04, 8.586, 15.94], [5.17, 5.356, 16.048], [2.272, 2.214, 16.043], [0.775, 0.451, 17.521], [0.637, 6.625, 17.805], [0.571, 3.678, 17.492], [3.765, 0.546, 17.615], [3.674, 6.669, 17.812], [3.824, 3.65, 17.534], [5.226, 8.601, 18.805], [5.276, 5.227, 19.299], [5.341, 1.97, 19.028], [2.134, 8.568, 19.004], [2.188, 5.107, 19.202], [2.225, 1.984, 19.188], [0.677, 0.413, 20.598], [0.832, 6.85, 20.592], [0.537, 3.436, 20.717], [3.783, 0.273, 20.429], [3.685, 6.924, 20.593], [3.782, 3.537, 20.798]]}}], "notes_on_the_results": {"notes": ["in its cell the two crystals have mixed, so the interface isn't abrupt: the barrier there is that of the mixed layer found, and not of the contact's own crystal and face, and the interface energy includes the heat of that reaction, as far as this thin cell and short search let it go", "the search could add or remove atoms at the chemical potentials given, as if from a reservoir, and the interface energy includes what that gained; had the two crystals been their only source, with pure elements left over, the same cells would give 1.52 J/m², or less if those elements reacted in turn"]}, "run_times": ["structure search with the learned potential PET-MAD (195 atoms): 1,252 s on 16 vCPUs (AMD EPYC).", "r²SCAN relaxation in our DFT code (195 atoms): 372 s on 16 vCPUs (Intel Xeon).", "r²SCAN single point in our DFT code (195 atoms): 2,770 s on 16 vCPUs (Intel Xeon)."]}